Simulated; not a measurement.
{"formula": "BaCu(CO3)F2", "space_group": "P6_3/m", "property": "phonon spectrum", "method": {"name": "harmonic phonons by finite displacements in r²SCAN", "program": "The DFT code for the forces and phonopy 4.13 for the interpolation, with our own scripts for the force constants and sums", "known_error": "In our tests of r²SCAN on magnetic insulators, mostly with a U, the highest optical frequency at Γ, without any longitudinal shift, was typically 1% from the measured one and at worst 35% (17 crystals), and the entropy, which lacks the spins' part, up to 22% too low (4)."}, "notes": ["The force constants are from frozen waves at 4 distinct wavevectors, on a superlattice that is at least 9 Å across.", "The LO–TO splitting is from Born charges and ε∞ found by perturbation theory with PBEsol+U, on the crystal as relaxed in PBEsol+U, with a U of 7 eV on Cu, so the longitudinal modes and the highest frequency are less sure than the rest.", "The optical frequencies at Γ are without the shift of the longitudinal modes.", "On a superlattice under 10 Å across the displacements may be off by 5% or more, since it has few of the long waves on which they rest.", "The sums over the modes are given whether or not the crystal survives to each temperature, and leave out anharmonicity, thermal expansion and the spins' part.", "An instability between the calculated wavevectors could be missed, as could a weak one to a uniform strain.", "The Debye temperature is that of a Debye spectrum with the same mean frequency, and can lie far from the usual one, which rests on the sound waves.", "The dispersion's lines are in the reciprocal axes of the conventional cell, and run from Γ up to the wave that doubles the primitive cell. A point with * is interpolated, which is least sure for the lowest branches, and can make a real mode imaginary. At ζ = 0 the longitudinal modes have their shift for that direction. On a superlattice under 10 Å across, a low mode with * can be off by half or more, as one was in our test of HfVGe.", "The remaining notes are on the crystal's structure and ground state.", "r²SCAN can choose the wrong magnetic order, or give one to a crystal that really has none."], "caution": "The crystal's structure or ground state is in some doubt; see the notes after the results.", "structure": {"cell": {"a": 4.913, "c": 9.475}, "sites": [["Ba", "2b", 0, 0, 0], ["Cu", "2c", "1/3", "2/3", 0.25], ["C", "2d", "2/3", "1/3", 0.25], ["O", "6h", 0.3805, 0.1075, 0.25], ["F", "4f", "1/3", "2/3", 0.0502]], "relaxed_in": "r²SCAN", "starting_structure": "a calculated one from the Open Quantum Materials Database"}, "values": {"has_imaginary_modes": false, "highest_frequency_cm-1": 1507, "optical_frequencies_at_gamma_cm-1": [70, 70, 96, 96, 102, 102, 123, 127, 128, 128, 135, 170, 170, 182, 182, 183, 183, 207, 207, 236, 244, 244, 246, 250, 250, 274, 274, 289, 289, 432, 451, 465, 495, 730, 730, 731, 731, 839, 847, 1093, 1094, 1421, 1421, 1424, 1424], "highest_longitudinal_frequency_at_gamma_cm-1": 1507, "frequencies_at_zone_boundary_cm-1": {"A": [44, 44, 44, 44, 75, 75, 100, 100, 100, 100, 148, 148, 148, 148, 158, 158, 183, 183, 183, 183, 223, 223, 223, 223, 249, 249, 266, 266, 266, 266, 289, 289, 440, 440, 509, 509, 731, 731, 731, 731, 848, 848, 1094, 1094, 1423, 1423, 1423, 1423], "M": [71, 76, 78, 78, 82, 84, 102, 105, 114, 122, 122, 125, 132, 137, 146, 156, 210, 224, 232, 240, 241, 241, 243, 259, 261, 264, 269, 272, 281, 289, 290, 302, 418, 421, 472, 476, 716, 716, 726, 726, 840, 842, 1090, 1090, 1445, 1454, 1482, 1502], "L": [75, 75, 77, 77, 89, 89, 99, 99, 116, 116, 121, 121, 142, 142, 151, 151, 220, 220, 231, 231, 240, 240, 248, 248, 266, 266, 269, 269, 289, 289, 294, 294, 417, 417, 478, 478, 716, 716, 726, 726, 841, 841, 1090, 1090, 1450, 1450, 1490, 1490]}, "dispersion_cm-1": {"(ζ, 0, 0)": {"ζ = 0": [0, 0, 0, 70, 70, 96, 96, 102, 117, 123, 127, 128, 128, 135, 170, 170, 182, 183, 183, 191, 207, 236, 244, 244, 246, 250, 250, 274, 274, 289, 289, 309, 432, 451, 465, 495, 730, 731, 731, 733, 839, 847, 1093, 1094, 1421, 1424, 1424, 1507], "ζ = 1/4*": [45, 50, 74, 74, 84, 90, 101, 105, 116, 119, 126, 129, 134, 138, 155, 163, 206, 210, 214, 217, 225, 232, 240, 242, 244, 254, 265, 273, 280, 285, 297, 308, 424, 433, 467, 487, 723, 724, 727, 730, 839, 844, 1090, 1093, 1435, 1437, 1458, 1506], "ζ = 1/2": [71, 76, 78, 78, 82, 84, 102, 105, 114, 122, 122, 125, 132, 137, 146, 156, 210, 224, 232, 240, 241, 241, 243, 259, 261, 264, 269, 272, 281, 289, 290, 302, 418, 421, 472, 476, 716, 716, 726, 726, 840, 842, 1090, 1090, 1445, 1454, 1482, 1502]}, "(ζ, ζ, 0)": {"ζ = 0": [0, 0, 0, 70, 70, 96, 96, 102, 117, 123, 127, 128, 128, 135, 170, 170, 182, 183, 183, 191, 207, 236, 244, 244, 246, 250, 250, 274, 274, 289, 289, 309, 432, 451, 465, 495, 730, 731, 731, 733, 839, 847, 1093, 1094, 1421, 1424, 1424, 1507], "ζ = 1/3*": [73, 79, 79, 86, 88, 88, 107, 110, 110, 113, 120, 120, 127, 141, 141, 158, 208, 234, 234, 240, 240, 247, 247, 258, 258, 267, 267, 279, 283, 285, 285, 311, 418, 418, 473, 473, 713, 715, 725, 725, 841, 841, 1090, 1090, 1463, 1471, 1471, 1487], "ζ = 1/2": [71, 76, 78, 78, 82, 84, 102, 105, 114, 122, 122, 125, 132, 137, 146, 156, 210, 224, 232, 240, 241, 241, 243, 259, 261, 264, 269, 272, 281, 289, 290, 302, 418, 421, 472, 476, 716, 716, 726, 726, 840, 842, 1090, 1090, 1445, 1454, 1482, 1502]}, "(0, 0, ζ)": {"ζ = 0": [0, 0, 0, 70, 70, 96, 96, 102, 102, 123, 128, 128, 135, 166, 170, 170, 182, 182, 183, 183, 207, 207, 244, 244, 246, 250, 250, 252, 274, 274, 289, 289, 432, 451, 495, 516, 730, 730, 731, 731, 847, 848, 1093, 1094, 1421, 1421, 1424, 1424], "ζ = 1/4*": [23, 23, 39, 62, 62, 97, 97, 102, 102, 105, 135, 135, 147, 162, 162, 164, 183, 183, 183, 183, 212, 212, 235, 235, 247, 252, 258, 258, 272, 272, 289, 289, 434, 447, 500, 515, 731, 731, 731, 731, 847, 848, 1093, 1094, 1421, 1421, 1424, 1424], "ζ = 1/2": [44, 44, 44, 44, 75, 75, 100, 100, 100, 100, 148, 148, 148, 148, 158, 158, 183, 183, 183, 183, 223, 223, 223, 223, 249, 249, 266, 266, 266, 266, 289, 289, 440, 440, 509, 509, 731, 731, 731, 731, 848, 848, 1094, 1094, 1423, 1423, 1423, 1423]}}, "density_of_states": {"bin_width_cm-1": 100, "percent_of_modes": [14, 21, 31, 1, 8, 0, 0, 8, 4, 0, 4, 0, 0, 0, 8, 0]}, "mean_frequency_cm-1": 420, "mean_frequency_by_element_cm-1": {"Ba": 92, "Cu": 190, "C": 1008, "O": 518, "F": 259}, "debye_temperature_of_the_mean_frequency_K": 806, "widest_gap_cm-1": 327, "branch_groups": [{"branches": 16, "range_cm-1": [0, 170], "kinetic_energy_percent": {"Ba": 37, "F": 25, "Cu": 22, "O": 14}}, {"branches": 16, "range_cm-1": [182, 311], "kinetic_energy_percent": {"O": 53, "F": 30, "Cu": 11}}, {"branches": 2, "range_cm-1": [416, 451], "kinetic_energy_percent": {"F": 93}}, {"branches": 2, "range_cm-1": [465, 516], "kinetic_energy_percent": {"F": 66, "Cu": 34}}, {"branches": 4, "range_cm-1": [713, 733], "kinetic_energy_percent": {"O": 93}}, {"branches": 2, "range_cm-1": [839, 848], "kinetic_energy_percent": {"C": 78, "O": 22}}, {"branches": 2, "range_cm-1": [1089, 1094], "kinetic_energy_percent": {"O": 100}}, {"branches": 4, "range_cm-1": [1421, 1507], "kinetic_energy_percent": {"C": 73, "O": 27}}], "zero_point_energy_meV_per_atom": 78.2, "vibrational_free_energy_meV_per_atom": {"50 K": 78, "100 K": 76, "200 K": 63, "298 K": 44, "600 K": -52, "1000 K": -231}, "vibrational_entropy_J_per_K_mol_atoms": {"50 K": 2.1, "100 K": 7.0, "200 K": 16.0, "298 K": 22.8, "600 K": 36.9, "1000 K": 48.6}, "isochoric_heat_capacity_J_per_K_mol_atoms": {"50 K": 4.4, "100 K": 10.0, "200 K": 15.6, "298 K": 18.3, "600 K": 22.0, "1000 K": 23.7}, "isochoric_specific_heat_at_298_K_J_per_g_K": 0.489, "mean_on_site_force_constant_N_per_m": {"Ba": 80, "Cu": 198, "C": 892, "O": 396, "F": 93}, "rms_displacement_along_one_axis_at_298_K_Å": {"Ba": 0.094, "Cu": 0.096, "C": 0.083, "O": 0.099, "F": 0.12}, "rms_displacement_along_one_axis_at_0_K_Å": {"Ba": 0.038, "Cu": 0.045, "C": 0.051, "O": 0.06, "F": 0.067}, "rms_displacement_by_axis_at_298_K_Å": {"Ba": {"c": 0.088, "perpendicular to c": 0.096}, "Cu": {"c": 0.086, "perpendicular to c": 0.1}, "C": {"c": 0.09, "perpendicular to c": 0.079}, "O": {"c": 0.119, "perpendicular to c": 0.087}, "F": {"c": 0.093, "perpendicular to c": 0.131}}}, "ground_state": {"method": "r²SCAN", "program": "dft", "energy_above_hull_meV_per_atom": 8, "magnetic_order": "ferromagnetic", "kind_of_order_is_decided_in_this_method": false}, "notes_on_the_results": {"notes": ["The zone's boundary is listed only where a wave doubles the cell. The softest mode there has 55% of its kinetic energy on Ba, 17% on Cu, 13% on O and 11% on F, and moves the atoms mostly perpendicular to c. Ba moves furthest.", "The forces are those of its calculated ferromagnetic order at 0 K.", "The remaining notes are on the crystal's structure and ground state.", "The crystal lies 8 meV per atom above another structure of this formula, a measured one (COD 1000394) in space group Pbcm.", "The magnetic order is undecided, since the lowest states are too close to rank with confidence.", "Without a U, the gap in r²SCAN of a compound with moments on an open d shell can be several times too narrow."]}, "run_times": {"this_property": ["r²SCAN single point (16 atoms, 192 k-points, spin-polarised): 32 s on 4 vCPUs (AMD EPYC).", "r²SCAN single point, 44 runs (spin-polarised): from 23 s (16 atoms, 192 k-points) to 86 s (32 atoms, 96 k-points) on 16 vCPUs (AMD EPYC), summing to 37 min.", "PBEsol+U single point, 5 runs (16 atoms, spin-polarised): from 8 s (75 k-points) to 19 s (256 k-points) on 4 vCPUs (AMD EPYC), summing to 55 s.", "PBEsol+U search for the lowest filling of the orbitals, 2 runs (16 atoms, 18 k-points, spin-polarised, light settings): 7 s each on 4 vCPUs (AMD EPYC).", "PBEsol+U relaxation (16 atoms, 75 k-points, spin-polarised, 6 steps): 23 s on 4 vCPUs (AMD EPYC).", "PBEsol+U single point with band energies, 2 runs (16 atoms, 256 k-points, spin-polarised): 14 s (bands at 25 k-points) and 20 s (bands at 68 k-points) on 16 vCPUs (AMD EPYC).", "PBEsol+U DFPT permittivity and Born charges with their ground state (16 atoms, 108 k-points, further k-points of its own for the field's response, spin-polarised): 21 s on 16 vCPUs (AMD EPYC).", "phonopy, phonon spectrum and thermal properties from given force constants (16 atoms): 4 s on 4 vCPUs (AMD EPYC).", "phonopy, phonon density of states from given force constants (16 atoms): 2 s on 4 vCPUs (AMD EPYC).", "phonopy, phonon dispersion from given force constants (16 atoms): 1 s on 4 vCPUs (AMD EPYC).", "Together these used 10 vCPU-hours."]}}